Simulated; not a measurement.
{"formula": "Fe3O4", "space_group": "Fd-3m", "property": "the optical frequencies, with the atoms that move in each", "method": {"name": "lattice dynamics at Γ, starting from the crystal as relaxed in LAK", "program": "VASP 6.6.1", "run_in": "LAK", "as_run": ["VASP calculated the vibrations at Γ from displacements in LAK, for the relaxed crystal, in its magnetic order."], "in_general": "The harmonic frequencies at the zone centre of the primitive cell are calculated in the ground state's own method and magnetic order, for a metal or an insulator. They leave out the longitudinal shift, anharmonicity and the rest of the zone, so they can't show that a crystal is stable. Against 15 or more crystals' measurements, r²SCAN's and HSE06's highest frequency was typically 2 or 3% off, more if soft. Our DFT code gives the force constants, or VASP the forces on displaced atoms, from which our own scripts take them. The scripts impose the crystal's symmetry and the acoustic sum rule, and find the modes.", "caveats": ["An imaginary frequency means that in LAK the crystal would distort along that vibration.", "The ground state's runs didn't search the filling of the open d or f shell, so a state of lower energy, perhaps with a gap, may have been missed."]}, "notes": ["VASP calculated the vibrations at Γ from displacements in LAK, for the relaxed crystal, in its magnetic order."], "caution": "Some of these results are doubtful; see the notes after them.", "structure": {"origin_choice": 2, "cell": {"a": 8.451}, "sites": [["Fe", "8a", 0.125, 0.125, 0.125], ["Fe", "16d", 0.5, 0.5, 0.5], ["O", "32e", 0.2547, 0.2547, 0.2547]], "relaxed_in": "LAK", "starting_structure": "a measured one from the Crystallography Open Database"}, "values": {"lowest_optical_vibration_at_Γ_in_cm⁻¹": -193, "highest_vibration_at_Γ_without_the_longitudinal_shift_in_cm⁻¹": 657}, "notes_on_the_results": {"notes": ["Optical vibrations at Γ in cm⁻¹, each with the element that has the largest share of its kinetic energy: 193i (×2, 100% O), 149 (×3, 92% Fe), 175 (×3, 89% Fe), 198 (×3, 68% Fe), 205 (×2, 99% Fe), 280 (97% Fe), 284 (×3, 100% O), 343 (×3, 62% Fe), 348 (×3, 63% Fe), 371 (×3, 92% O), 424 (×3, 72% O), 458 (×2, 99% O), 471 (×3, 97% O), 552 (×3, 86% O), 653 (97% O), 657 (100% O).", "An imaginary frequency means that in LAK the crystal would distort along that vibration. Moving the atoms along the vibration at 193i cm⁻¹ would lower the space group to I4_1/amd, or further, depending on how its components are combined.", "With an imaginary vibration, no element's frequency in step with its copies is given, nor the root mean square of all."]}, "run_times": {"this_calculation": ["VASP, LAK forces in one displaced cell for Γ phonons, 6 runs (14 atoms, 9×9×9 k-mesh, spin-polarised): 19 to 71 min each on 16 vCPUs (AMD EPYC), summing to 4.6 h."]}}